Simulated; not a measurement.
{"formula": "Nb3Mo2Mn", "space_group": "Cmmm", "property": "plasma frequency and Fermi velocity", "method": {"name": "r²SCAN", "program": "The DFT code and BoltzTraP2 26.3.1", "known_error": "In our tests on 28 metals, its plasma frequencies missed the measured ones by 13% in the median and were mostly too high, most of all in the magnets Fe and FeSn, at 1.7 and 2.6 times the measured."}, "notes": ["BoltzTraP2 interpolated the bands from 12947 irreducible k-points. The sums over the Fermi surface are at 300 K, without spin–orbit coupling. The plasma frequency is Drude's, unscreened. All electrons are taken to have one mean free path λ, which isn't calculated. Correlations that make electrons heavier are left out.", "These are the figures of the magnetic order that is given, and can change much with that order.", "The remaining notes are on the crystal's structure and ground state.", "r²SCAN can give a metal moments that are too large, or that the real one lacks, and can choose the wrong order."], "structure": {"cell": {"a": 4.526, "b": 13.578, "c": 6.394}, "sites": [["Nb", "4k", 0, 0, 0.2481], ["Nb", "8n", 0, 0.3337, 0.2473], ["Mo", "2b", 0.5, 0, 0], ["Mo", "2c", 0.5, 0, 0.5], ["Mo", "4i", 0, 0.1671, 0], ["Mn", "4j", 0, 0.1688, 0.5]], "relaxed_in": "r²SCAN", "starting_structure": "a calculated one from the Alexandria database"}, "values": {"plasma_frequency_eV": 3.56, "rms_fermi_velocity_1e5_m_per_s": 3.54, "resistivity_times_mean_free_path_1e-16_ohm_m2": 15.5, "lowest_plasma_frequency_eV": 2.82, "highest_plasma_frequency_eV": 4.14, "resistivity_times_mean_free_path_along_best_axis_1e-16_ohm_m2": 11.8, "resistivity_times_mean_free_path_along_worst_axis_1e-16_ohm_m2": 22.7}, "ground_state": {"method": "r²SCAN", "program": "dft", "energy_above_hull_meV_per_atom": 57, "magnetic_order": "antiferromagnetic"}, "notes_on_the_results": {"notes": ["The plasma frequency is 4.14 eV along a, 3.59 along b and 2.82 along c, with a root mean square of 3.56. On their own k-mesh, these sums have 0.63 states per eV and atom at the Fermi level.", "The resistivity times λ is 11.8 × 10⁻¹⁶ Ω m² along a, 15.4 along b and 22.7 along c, with a harmonic mean of 15.5."]}, "run_times": {"this_property": ["r²SCAN single point with band energies, 85 runs (24 atoms, 216 k-points, spin-polarised): from 68 s (bands at 50 k-points) to 4.8 min (bands at 160 k-points) on 16 vCPUs (AMD EPYC), summing to 3.1 h.", "BoltzTraP2, band interpolation and Boltzmann transport, 5 runs (24 atoms, 30 bands): from 6 s (50 irreducible k-points) to 30 s (1,748 irreducible k-points) on 4 vCPUs (AMD EPYC), summing to 56 s.", "BoltzTraP2, band interpolation and Boltzmann transport, 2 runs (24 atoms, 30 bands): 1.8 min (4,642 irreducible k-points) and 14 min (12,947 irreducible k-points) on 32 vCPUs (AMD EPYC).", "Together these used 57 vCPU-hours."]}}